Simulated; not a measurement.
{"formula": "Pb5Zr2Ti3O15", "space_group": "Pmm2", "property": "point defect", "of": {"defect": "Ti vacancy", "site": ["Ti", "2h", 0.5, 0.3066, 0.4475]}, "method": {"name": "HSE06 supercell at one k-point, with the atoms held where r²SCAN left them after a search in PBEsol, and corrected for its size", "program": "VASP 6.6.1, with our DFT code for the band gap and the permittivities, and pydefect 0.10.1 for the correction"}, "notes": ["Charges from +2 to −4 were calculated, in a supercell of 125 atoms whose images lie 9.1 Å apart. There, at one mean-value k-point, away from Γ, VASP relaxed 59 defect structures with PBEsol, and then, with r²SCAN, the best at each charge that the defect held. A relaxation stops, often at its first step in the second functional, once it is predicted to gain under 4 meV more in the first or 8 meV in the second, and that gain is counted. One that runs out of steps may have up to 50 meV left. The size correction (after Kumagai and Oba) uses a static permittivity taken as 19 to over 200 by axis. In our DFT code's perturbation theory with r²SCAN a polar vibration is too near zero in frequency to fix the permittivity, and that vibration is taken as real and very soft. Of two sites it is on the one that is lowest at a charge of −4, by 0.56 eV in PBEsol. Its other charges were started only there, and on another site its levels may differ.", "Each charge's spin was chosen at a k-point that splits degenerate levels, and in PBEsol unless another came close there, so a higher one may be the true one. Only the nearest neighbours are listed, so longer bonds may be left out.", "In such a compound of Pb and Ti, HSE06's gap may be too wide as well as too narrow, and the levels' depths err with it.", "The remaining notes are on the crystal's structure and ground state.", "The gap in r²SCAN is typically 20 to 30% too narrow, by our tests."], "caution": "Some of these results are doubtful; see the notes after them.", "values": {"host_band_gap_eV": 3.35, "stable_charges": [1, 0, -4], "transition_levels": [{"charges": "+1/0", "above_valence_band_eV": 0.48, "below_conduction_band_eV": 2.88}, {"charges": "0/-4", "above_valence_band_eV": 0.71, "below_conduction_band_eV": 2.65}]}, "structure": {"cell": {"a": 3.986, "b": 19.749, "c": 4.356}, "sites": [["Pb", "1a", 0, 0, 0], ["Pb", "2g", 0, 0.2096, -0.0001], ["Pb", "2g", 0, 0.4034, -0.0016], ["Zr", "2h", 0.5, 0.1049, 0.4406], ["Ti", "1d", 0.5, 0.5, 0.447], ["Ti", "2h", 0.5, 0.3066, 0.4475], ["O", "1b", 0, 0.5, 0.3573], ["O", "1c", 0.5, 0, 0.3588], ["O", "1d", 0.5, 0.5, 0.8467], ["O", "2g", 0, 0.1051, 0.3404], ["O", "2g", 0, 0.3064, 0.3561], ["O", "2h", 0.5, 0.1039, 0.89], ["O", "2h", 0.5, 0.2108, 0.3495], ["O", "2h", 0.5, 0.3062, 0.8479], ["O", "2h", 0.5, 0.4034, 0.3455]], "relaxed_in": "r²SCAN", "starting_structure": "a calculated one from the Materials Project"}, "ground_state": {"method": "r²SCAN", "program": "our DFT code", "energy_above_hull_meV_per_atom": 27, "magnetic_order": "none"}, "notes_on_the_results": {"notes": ["VASP then ran HSE06 on six of the defect's structures and on the perfect cell, with the atoms held. Those are the states that were stable in r²SCAN or might become so, and the hybrid hasn't tested any other charge. The valence-band top is the perfect cell's highest level, moved by r²SCAN's step from its k-point to the true top, and the gap of 3.4 eV is HSE06's by our DFT code. These values leave out spin–orbit coupling, which narrows the ground state's gap by 0.02 eV.", "As the Fermi level rises through the gap, the defect's charge goes from +1 to 0, then −4. (+1/0) lies 0.48 eV above the valence-band top and 2.88 eV below the conduction-band bottom. (0/−4) lies 0.71 eV above the valence-band top and 2.65 eV below the conduction-band bottom. It takes more than one electron at once (negative U), and there the charge −1 lies 0.11 eV higher, −2 lies 0.21 eV higher and −3 lies 0.67 eV higher.", "Counting from the valence-band top, the study from r²SCAN's energies, in the same gap, has (+1/0) at 0.45 eV; (0/−4) at 0.64 eV.", "At a charge of −4, one Pb atom nearby moves 1.1 Å towards the site, and then has 3 O at 2.21 to 2.43 Å. At a charge of 0, with two unpaired electrons and 90% of the atoms' spin on two O, one O atom nearby moves 1.2 Å, and then has 1 O at 1.23 Å. At a charge of +1, with one unpaired electron and 87% of the atoms' spin on three O, one O atom nearby moves 1.8 Å, into the empty site, and then has 2 O at 1.37 Å.", "At a charge of −1, HSE06 leaves a force of 1.6 eV/Å, net of any in the perfect cell, on an atom of a localised state that misses being stable by 0.11 eV, so that state might gain up to some tenths of an eV by relaxing.", "At a charge of +2 at least one starting structure didn't settle, or rearranged the whole cell, and is left out. At a charge of −2 or above, the vacancy's holes can bond the anions around it in many ways. So further starting structures brought those anions together, or moved one towards the empty site. The most promising new structures, if any, were also relaxed in r²SCAN, and count where it finds them clearly lower. A still lower one isn't ruled out."], "on_the_method": {"known_error": "This sort of defect wasn't checked systematically, but donors' levels deeper than 0.1 eV were 0.3 eV from measured ones on average, and anion vacancies' 0.5 eV."}}, "run_times": {"this_property": ["Our DFT code, r²SCAN single point (25 atoms, 30 k-points): 12 s on 4 vCPUs (Intel Xeon 6975P-C).", "Our DFT code, HSE06 single point with band energies (25 atoms, 30 k-points, bands at 5 k-points): 3.8 min on 16 vCPUs (AMD EPYC).", "Our DFT code, r²SCAN single point with band energies (25 atoms, 50 k-points, bands at 4 k-points): 40 s on 4 vCPUs (Intel Xeon Platinum 8488C).", "Our DFT code, r²SCAN DFPT Γ-point phonons, permittivity and Born charges with their ground state (25 atoms, 40 k-points, further k-points of its own for the field's response): 2.0 min on 16 vCPUs (AMD EPYC).", "Our DFT code, r²SCAN DFPT Γ-point phonons with their ground state (25 atoms, 180 k-points): 5.2 min on 16 vCPUs (AMD EPYC).", "pydefect, finite-size charge corrections, 65 runs: 3 to 40 s each on 4 vCPUs, summing to 7.1 min.", "Its runs, timed or not, include those on the perfect crystal, and the semilocal search for the defect's structures."]}}